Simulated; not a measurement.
{"formula": "Ba2Ag5Au12", "space_group": "R-3m", "property": "plasma frequency and Fermi velocity", "method": {"name": "r²SCAN", "program": "The DFT code and BoltzTraP2 26.3.1", "known_error": "In our tests on 28 metals, its plasma frequencies missed the measured ones by 13% in the median and were mostly too high, most of all in the magnets Fe and FeSn, at 1.7 and 2.6 times the measured."}, "notes": ["BoltzTraP2 interpolated the bands from 3488 irreducible k-points. The sums over the Fermi surface are at 300 K, without spin–orbit coupling. The plasma frequency is Drude's, unscreened. All electrons are taken to have one mean free path λ, which isn't calculated. Correlations that make electrons heavier are left out."], "values": {"plasma_frequency_eV": 4.36, "rms_fermi_velocity_1e5_m_per_s": 7.53, "resistivity_times_mean_free_path_1e-16_ohm_m2": 21.0, "lowest_plasma_frequency_eV": 3.73, "highest_plasma_frequency_eV": 5.4, "resistivity_times_mean_free_path_along_best_axis_1e-16_ohm_m2": 14.6, "resistivity_times_mean_free_path_along_worst_axis_1e-16_ohm_m2": 26.8}, "structure": {"cell": {"a": 9.737, "c": 14.16}, "sites": [["Ba", "6c", 0, 0, 0.3452], ["Ag", "6c", 0, 0, 0.0969], ["Ag", "9d", 0.5, 0, 0.5], ["Au", "18f", 0.3014, 0, 0], ["Au", "18h", 0.1652, 0.8348, 0.1784]], "relaxed_in": "r²SCAN", "starting_structure": "a calculated one from the Alexandria database"}, "ground_state": {"method": "r²SCAN", "program": "dft", "energy_above_hull_meV_per_atom": 22, "magnetic_order": "none"}, "notes_on_the_results": {"notes": ["The plasma frequency is 3.73 eV in the ab plane and 5.40 along c, with a root mean square of 4.36. On their own k-mesh, these sums have 0.26 states per eV and atom at the Fermi level.", "The resistivity times λ is 26.8 × 10⁻¹⁶ Ω m² in the ab plane and 14.6 along c, with a harmonic mean of 21.0."]}, "run_times": {"this_property": ["r²SCAN single point with band energies, 18 runs (19 atoms, 112 k-points): from 17 s (bands at 31 k-points) to 3.6 min (bands at 581 k-points) on 16 vCPUs, summing to 37 min.", "BoltzTraP2, band interpolation and Boltzmann transport, 5 runs (19 atoms): from 4 s (5 bands, 31 irreducible k-points) to 13 s (6 bands, 1,248 irreducible k-points) on 4 vCPUs (Intel Xeon), summing to 35 s.", "BoltzTraP2, band interpolation and Boltzmann transport (19 atoms, 6 bands, 3,488 irreducible k-points): 49 s on 32 vCPUs (Intel Xeon).", "Together these used 10 vCPU-hours."]}}